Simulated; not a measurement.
{"formula": "CdTe", "space_group": "P6_3mc", "property": "surface energy and band edges", "of": {"face": "(2 1 -3 0)", "termination": "CdTe, with CdTe at 0.50 Å beneath it as cut"}, "method": {"name": "r²SCAN+rVV10 on a slab, with HSE06 for the band edges that are marked so", "program": "dft", "known_error": "In our tests on ten faces, ionisation energies were on average 0.4 eV off in HSE06 and 0.8 in r²SCAN, and up to 1.1 and 1.7 too low (MgO), and seven faces' affinities 0.3 and 0.4 eV off on average, and up to 0.9 and 1.2; the surface energy is untested."}, "notes": ["The cut breaks 6.5 Cd–Te (2.82 Å) bonds per nm², for the two new faces together.", "The slab is bare and stoichiometric. A learned potential (PET-OMat) chose its cut and starting positions, from which r²SCAN+rVV10 relaxed it, with its middle held. A reconstruction may have been missed.", "The remaining notes are on the crystal's structure and ground state.", "The gap in r²SCAN+rVV10 is typically 20 to 30% too narrow, by our tests.", "With spin–orbit coupling a gap in r²SCAN+rVV10 is usually too narrow, so it needn't be nearer the real one than the gap without."], "structure": {"cell": {"a": 4.605, "c": 7.55}, "sites": [["Cd", "2b", "1/3", "2/3", 0], ["Te", "2b", "1/3", "2/3", 0.3742]], "relaxed_in": "r²SCAN+rVV10", "starting_structure": "a calculated one from the Materials Project", "slab": {"atoms": 44, "thickness_A": 16.6, "surface_cell": {"a": 7.55, "b": 12.18, "gamma": 90.0}}}, "values": {"surface_energy_J_per_m2": 0.34, "ionisation_energy_eV": 5.5, "electron_affinity_eV": 4.27, "ionisation_energy_hse06_eV": 5.71, "electron_affinity_hse06_eV": 4.1, "gap_at_face_eV": 1.23, "tensile_surface_stress_averaged_over_directions_N_per_m": 0.2, "outer_atoms_move_out_from_slab_middle_A": {"Cd": -0.71, "Te": 0.17}}, "measured": ["Measured on CdTe (F-43m): electron affinity 4.4 eV (approximate value).", "Measured on CdTe (F-43m): electron affinity 4.28 eV (p-type).", "Measured on CdTe (zinc blende, F-43m): electron affinity 4.28 eV (300 K).", "Measured on CdTe (F-43m): ionisation energy 5.7 eV.", "Measured on CdTe (F-43m): ionisation energy 5.72 eV.", "Measured on CdTe (phase not stated): ionisation energy 5.78 eV (photothreshold)."], "ground_state": {"method": "r²SCAN+rVV10", "program": "dft", "energy_above_hull_meV_per_atom": 0, "magnetic_order": "none"}, "notes_on_the_results": {"notes": ["The values leave out spin–orbit coupling, which takes the crystal's gap from 1.23 to 0.97 eV, and can move both band edges."]}, "run_times": {"this_property": ["The learned potential PET-OMat, first guess at the structure, which DFT may not use (4 atoms): 15 s on 4 vCPUs (Intel Xeon).", "The learned potential PET-OMat, screening and relaxations of candidate slabs, 3 runs (at most 128 atoms): from 25 s (1 face) to 1.8 min (12 faces) on 16 vCPUs (AMD EPYC), summing to 3.0 min.", "r²SCAN+rVV10 relaxation in a fixed cell, 4 runs (cell with vacuum): from 26 s (28 atoms, 9 k-points, 4 steps) to 98 s (44 atoms, 6 k-points, 5 steps) on 16 vCPUs (AMD EPYC), summing to 3.6 min.", "r²SCAN+rVV10 relaxation in a fixed cell (16 atoms, 12 k-points, cell with vacuum, 5 steps): 60 s on 4 vCPUs (Intel Xeon 6975P-C).", "r²SCAN+rVV10 relaxation in a fixed cell (28 atoms, 6 k-points, cell with vacuum, 5 steps): 4 s on one H100 GPU.", "r²SCAN+rVV10 single point, 9 runs: from 6 s (4 atoms, 99 k-points) to 66 s (24 atoms, 15 k-points, cell with vacuum) on 4 vCPUs, summing to 4.3 min.", "r²SCAN+rVV10 single point, 2 runs (cell with vacuum): 42 s (44 atoms, 6 k-points) and 48 s (40 atoms, 9 k-points) on 16 vCPUs (AMD EPYC).", "r²SCAN+rVV10 single point (28 atoms, 6 k-points, cell with vacuum): 3 s on one H100 GPU.", "r²SCAN+rVV10 single point with band energies, 3 runs (cell with vacuum): from 56 s (24 atoms, 15 k-points, bands at 22 k-points) to 93 s (44 atoms, 6 k-points, bands at 14 k-points) on 16 vCPUs (AMD EPYC), summing to 3.7 min.", "r²SCAN+rVV10 single point with band energies, 2 runs (4 atoms, bands at 1 k-point): 5 s (75 k-points) and 6 s (144 k-points) on 4 vCPUs (AMD EPYC).", "HSE06 single point (4 atoms, 144 k-points): 20 s on 16 vCPUs (Intel Xeon).", "HSE06 single point, 3 runs (cell with vacuum): from 2.4 min (16 atoms, 6 k-points) to 9.4 min (28 atoms, 4 k-points) on 16 vCPUs (AMD EPYC), summing to 18 min.", "Together these used 8.5 vCPU-hours and 8 s of an H100.", "These runs were for 3 cuts of its faces together."]}}